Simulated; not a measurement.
{"property": "core-level binding energies and their shifts (XPS)", "surface": "Ir(111), with a quarter layer of O in fcc hollows (2×2)", "species": "What this step leaves on the surface.", "step": "Dissociative adsorption, on Ir(111), with a quarter layer of O in fcc hollows (2×2): RuCp₂ dissociates at a C–H bond of a ring", "equation": "RuCp₂ → C₁₀H₉Ru* + H*", "notation": "A star marks what is bound to the surface. Cp is cyclopentadienyl.", "molecules": ["RuCp₂, bis(cyclopentadienyl)ruthenium"], "structure_from": "r²SCAN+rVV10 in our DFT code relaxed it, after a search with a learned potential. In that functional the step's energy is -1.40 eV, where a negative one is downhill. That doesn't show that the step occurs, and the product may have lower forms.", "series": ["Core levels after a step on several surfaces: RuCp₂ dissociates at a C–H bond of a ring, changing the surface"], "slab": "The slab was cut from the bulk crystal, with 4 atomic layers. The lowest 2 are held at the bulk's places. Here its cell has 64 Ir, 4 O, Ru, 10 C and 10 H in all, on 1.02 nm², which makes 0.98 of the added species per nm².", "definition": "A binding energy is the energy that takes one electron out of that atom's core shell, with the other electrons relaxed and the nuclei held, as in the main line of an X-ray photoelectron spectrum (XPS). It counts from the Fermi level. For a shift from a gas, the clean face's work function is added. A shift is this line less the other, so that a positive one is a higher binding energy. Its initial-state part is the change in the depth of the shell's Kohn–Sham level without a hole, and its final-state part is the rest, which is negative where the hole is better screened. Satellites, multiplets and vibrations are left out.", "method": "Plane-wave PAW DFT in VASP 6.6.1, in r²SCAN, RPBE and PBEsol, all on that one structure, with a cutoff of 450 eV, real-space projectors, Gaussian smearing of 0.15 eV, a shifted 3×3 mesh, and the Coulomb kernel cut off across the vacuum. The PAW files are Ir, O, Ru, C and H. Each energy is the difference of two self-consistent total energies, with and without the hole (ΔSCF). The hole is spherical and has no spin, and the rest of the core is frozen. The runs have no spin. The electron goes to the Fermi level. Our own classical correction, for a charge and its mirror image with the calculated dipole, takes out the repulsion of the hole's periodic images. Charges are Bader's, from critic2, and count the hole's own. They're only a rough guide to a shift, since a hole makes its atom's basin swell, and the border between two atoms of one element moves easily. So a species' gain of Bader electrons overstates what the hole draws from the slab, most of all where its atom is bonded to the surface. A bond here is a distance within about 0.4 Å of the sum of two covalent radii.", "scale": "The calculation gives only differences, so each functional is made to match one measured line of each element, which no shift depends on: Ru 3d5/2 at 280 eV from the Fermi level in ruthenium (as given by the X-Ray Data Booklet); C 1s at 290.84 eV in CH4 gas (as given by Wang and Chong, 2025); Ir 4f7/2 at 60.8 eV from the Fermi level in iridium (as given by the X-Ray Data Booklet); O 1s at 539.9 eV in H2O gas (as given by Ozaki et al., 2016).", "known_errors": "Our lab check was on faces of metals, clean and with atoms or small molecules. r²SCAN missed 19 measured shifts of the substrate's own top atoms by 0.07 eV on average, or 20% of their mean size (RPBE by 0.06 eV and PBEsol by 0.06 eV), and by 0.1 at most, and had the right sign in 15 of the 15 of 0.2 eV or more. It missed 34 binding energies by 0.20 eV on average, or 0.05% (RPBE by 0.26 eV and PBEsol by 0.27 eV), and by 0.7 at most. In a change of those from one species or surface to another it missed by 0.29 eV, or 23% of the changes' mean size. That met our own marks. It had no case like this one, with such a species on this sort of substrate, so these values' errors may be larger. A transition metal's own line in a compound is less sure: r²SCAN missed 6 measured shifts of Ti, Cr, Fe and Co between gases by 0.45 eV on average, or 18% (HSE06 by 0.30 eV). The scale of Ru is set in a metallic crystal, and carries over to other materials less well. On such scales r²SCAN's binding energies of gases were off from measurements by -0.1 to +0.1 eV for Sn, -1.2 to -0.3 eV for Ti, -1.1 to -0.3 eV for Cr, +0.3 to +0.4 eV for Fe and +0.2 to +0.9 eV for Co (at most 0.3%), and no other element was tested. A distance between such a line and another element's has that error too, and shifts between like compounds should be surer. On the molecules by which we chose the PAW files, r²SCAN's shifts differed on average from those of all-electron PySCF, whose whole core relaxes, by 0.34 eV for Ru (5%; 3 molecules; 0.07 eV in the final-state part alone), 0.05 eV for C (1%; 10 molecules; 0.03 eV in the final-state part alone) and 0.03 eV for O (2%; 8 molecules; 0.05 eV in the final-state part alone). No all-electron calculation has tested the frozen core of Ir. In tests on Al, Cu or Ru, a line moved by 0.02 eV on average and 0.07 at most with the holes twice as far apart, at the same coverage (6 holes, in PBEsol); by 0.01 eV on average and 0.02 at most with a finer k-mesh (6 holes, in PBEsol); by 0.04 eV on average and 0.14 at most with a cutoff of 600 eV and exact projectors (6 holes, in r²SCAN). At the top of a tall species the holes' distance moved one by 0.11 eV. No thicker slab of a metal was tested. No shift of a surface species from a free molecule was checked against measurements, and such a one also has the error of the face's vacuum level. The lines are for this coverage, and include the field of the species in the other cells. In three PBEsol tests outside metals, a quarter of the coverage moved a line by 0.14 to 0.37 eV, or 14 to 27% of the species' change to the vacuum level. A line also depends on its structure: bonds 0.02 Å shorter moved one molecule's Hf 4f by 0.22 eV.", "substrate": {"about": "Its own lines are of a hole in a supercell of 64 atoms of the bulk crystal, at the slab's calculated lattice. The scales' crystals have lattices of their own, so even a pure metal's line can differ a little from the one that sets its scale.", "binding_energy_eV": {"Ir 4f7/2": {"r²SCAN": 60.81, "RPBE": 60.81, "PBEsol": 60.81}}, "clean_face's_work_function_eV": {"r²SCAN": 5.71, "RPBE": 5.47, "PBEsol": 5.73}, "work_function_with_the_species_in_r²SCAN_eV": 4.11}, "lines": [{"line": "Ru 3d5/2", "atom": "Ru1", "which_is": "Ru in C10H9Ru, bonded to 10 C", "atoms_like_it_with_itself": 1, "bond_lengths_ang": {"C": "2.16 to 2.27"}, "height_over_the_clean_face's_outermost_heavy_atom_ang": 2.4, "binding_energy_eV": {"r²SCAN": 279.88, "RPBE": 279.92, "PBEsol": 279.86}, "shifts": [{"from": "free RuCp2's Ru bonded to 10 C", "eV": {"r²SCAN": -0.18, "RPBE": -0.27, "PBEsol": -0.12}, "initial-state_part_in_r²SCAN_eV": 2.14, "final-state_part_in_r²SCAN_eV": -2.32}], "in_r²SCAN": {"bader_charge_without_and_with_the_hole_e": [0.59, 0.34], "species'_gain_of_bader_electrons_with_the_hole": 0.66, "correction_for_the_hole's_images_already_included_eV": -0.05}}, {"line": "C 1s", "atom": "C2", "which_is": "C in C10H9Ru, bonded to 2 C and Ru, and to Ir of the surface", "atoms_like_it_with_itself": 1, "bond_lengths_ang": {"C": [1.44, 1.45], "Ru": [2.27], "surface Ir": [2.02]}, "height_over_the_clean_face's_outermost_heavy_atom_ang": 0.9, "binding_energy_eV": {"r²SCAN": 283.58, "RPBE": 283.69, "PBEsol": 283.86}, "shifts": [{"from": "free RuCp2's C bonded to H, 2 C and Ru", "eV": {"r²SCAN": -0.79, "RPBE": -0.86, "PBEsol": -0.62}, "initial-state_part_in_r²SCAN_eV": 1.91, "final-state_part_in_r²SCAN_eV": -2.7}], "in_r²SCAN": {"bader_charge_without_and_with_the_hole_e": [-0.12, -1.06], "species'_gain_of_bader_electrons_with_the_hole": 0.81, "correction_for_the_hole's_images_already_included_eV": -0.02}}, {"line": "C 1s", "atom": "C3", "which_is": "C in C10H9Ru, bonded to H, 2 C and Ru", "atoms_like_it_with_itself": 9, "bond_lengths_ang": {"H": [1.08], "C": [1.42, 1.43], "Ru": [2.16]}, "height_over_the_clean_face's_outermost_heavy_atom_ang": 3.2, "binding_energy_eV": {"r²SCAN": 284.29, "RPBE": 284.39, "PBEsol": 284.46}, "shifts": [{"from": "free RuCp2's C bonded to H, 2 C and Ru", "eV": {"r²SCAN": -0.08, "RPBE": -0.15, "PBEsol": -0.03}, "initial-state_part_in_r²SCAN_eV": 1.72, "final-state_part_in_r²SCAN_eV": -1.8}], "in_r²SCAN": {"bader_charge_without_and_with_the_hole_e": [-0.15, -1.22], "species'_gain_of_bader_electrons_with_the_hole": 0.6, "range_of_the_like_atoms'_initial-state_shifts_from_this_one_eV": [-0.39, 0.17], "correction_for_the_hole's_images_already_included_eV": -0.11}}, {"line": "Ir 4f7/2", "atom": "Ir4", "which_is": "surface Ir bonded to 9 Ir, and to C of the species", "atoms_like_it_with_itself": 1, "bond_lengths_ang": {"Ir": "2.69 to 2.82", "species C": [2.02]}, "height_over_the_clean_face's_outermost_heavy_atom_ang": -1.1, "binding_energy_eV": {"r²SCAN": 60.47, "RPBE": 60.47, "PBEsol": 60.47}, "shifts": [{"from": "the substrate's own line", "eV": {"r²SCAN": -0.34, "RPBE": -0.33, "PBEsol": -0.34}, "initial-state_part_in_r²SCAN_eV": -0.48, "final-state_part_in_r²SCAN_eV": 0.14}], "in_r²SCAN": {"bader_charge_without_and_with_the_hole_e": [0.1, -0.08], "correction_for_the_hole's_images_already_included_eV": 0.0}}, {"line": "O 1s", "atom": "O5", "which_is": "surface O bonded to H and 2 Ir", "atoms_like_it_with_itself": 1, "bond_lengths_ang": {"H": [0.99], "Ir": [2.12, 2.16]}, "height_over_the_clean_face's_outermost_heavy_atom_ang": 0.4, "binding_energy_eV": {"r²SCAN": 530.31, "RPBE": 530.39, "PBEsol": 530.51}, "in_r²SCAN": {"bader_charge_without_and_with_the_hole_e": [-1.05, -0.81], "correction_for_the_hole's_images_already_included_eV": 0.0}}], "agreement_of_the_functionals": {"shifts_whose_sign_they_agree_on": 3, "shifts_whose_sign_they_disagree_on": 0, "other_shifts_within_0.1_eV_of_zero_in_one_or_more": 1, "their_mean_span": "0.13 eV, or 37% of the shifts' mean size"}, "clean_face's_top_atoms'_binding_energies_in_r²SCAN_eV": ["O bonded to 3 Ir, 0.0 Å deep: 530.22", "Ir bonded to O and 9 Ir, 1.2 Å deep: 60.71", "Ir bonded to 9 Ir, 1.3 Å deep: 60.08", "Ir bonded to 12 Ir, 3.4 Å deep: 60.88"], "structure": {"about": "In Å, with z along the outward normal. The atoms with lines are numbered, and the rest of the species and the slab's nearest atoms follow.", "cell_ang": [[10.844, 0.0, 0.0], [-5.422, 9.391, 0.0], [0.0, 0.0, 23.0]], "atoms": ["Ru1 0.00 0.00 0.00", "C2 -1.12 1.33 -1.47", "C3 -0.80 1.85 0.79", "Ir4 -1.01 1.37 -3.48", "O5 -1.74 -2.18 -1.95", "C -0.34 2.10 -0.54", "C -1.85 0.89 0.71", "C -2.03 0.55 -0.65", "H 0.45 2.78 -0.79", "H -0.41 2.30 1.69", "H -2.41 0.48 1.54", "H -2.79 -0.13 -1.02", "C 1.23 -1.84 -0.38", "C 0.35 -2.06 0.72", "C 0.68 -1.10 1.73", "C 1.76 -0.30 1.24", "C 2.09 -0.74 -0.07", "H 1.27 -2.44 -1.28", "H -0.41 -2.82 0.79", "H 0.21 -1.01 2.69", "H 2.24 0.51 1.77", "H 2.87 -0.35 -0.70", "H -1.06 -1.67 -1.45", "O 1.74 3.00 -2.36", "Ir -1.02 -3.29 -3.60", "Ir -2.39 -1.00 -3.63", "Ir 1.69 -3.27 -3.65", "O -6.42 -1.74 -2.33", "Ir 0.42 -0.90 -3.65", "Ir -3.72 1.36 -3.59", "Ir -2.31 3.79 -3.57", "Ir 1.74 1.36 -3.59", "Ir 0.30 3.78 -3.59", "Ir -1.00 -0.15 -5.80", "Ir -2.34 2.18 -5.80", "Ir 0.35 2.18 -5.82", "Ir -3.73 -3.31 -3.69", "Ir 3.06 -0.92 -3.60", "O -3.71 2.98 -2.34", "Ir -5.04 -0.92 -3.58"]}, "run_times": ["the ground state of a slab in VASP, in PBEsol and then RPBE and then r²SCAN (89 atoms): 3,934 s on 16 vCPUs (AMD EPYC).", "a core hole of a slab in VASP, in PBEsol and then RPBE and then r²SCAN, 5 runs (89 atoms): 2,126 to 3,205 s each on 16 vCPUs (AMD EPYC, Intel Xeon)."]}